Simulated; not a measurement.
{"formula": "La12Ni6Sn", "space_group": "Im-3", "property": "plasma frequency and Fermi velocity", "method": {"name": "r²SCAN", "program": "The DFT code and BoltzTraP2 26.3.1", "known_error": "In our tests on 28 metals, its plasma frequencies missed the measured ones by 13% in the median and were mostly too high, most of all in the magnets Fe and FeSn, at 1.7 and 2.6 times the measured."}, "notes": ["BoltzTraP2 interpolated the bands from 1269 irreducible k-points. The sums over the Fermi surface are at 300 K, without spin–orbit coupling. The plasma frequency is Drude's, unscreened. All electrons are taken to have one mean free path λ, which isn't calculated. Correlations that make electrons heavier are left out."], "structure": {"cell": {"a": 10.232}, "sites": [["La", "24g", 0, 0.1811, 0.3121], ["Ni", "12e", 0.1249, 0, 0.5], ["Sn", "2a", 0, 0, 0]], "relaxed_in": "r²SCAN", "starting_structure": "a calculated one from the Alexandria database"}, "values": {"plasma_frequency_eV": 2.01, "rms_fermi_velocity_1e5_m_per_s": 1.96, "resistivity_times_mean_free_path_1e-16_ohm_m2": 26.6}, "ground_state": {"method": "r²SCAN", "program": "dft", "energy_above_hull_meV_per_atom": 0, "magnetic_order": "none"}, "notes_on_the_results": {"notes": ["On their own k-mesh, these sums have 1.13 states per eV and atom at the Fermi level."]}, "run_times": {"this_property": ["r²SCAN single point with band energies, 12 runs (19 atoms, 5×5×5 k-mesh): from 14 s (bands at 18 k-points) to 2.0 min (bands at 320 k-points) on 16 vCPUs, summing to 14 min.", "BoltzTraP2, band interpolation and Boltzmann transport, 6 runs (19 atoms, 13 bands): from 3 s (18 irreducible k-points) to 22 s (1,269 irreducible k-points) on 4 vCPUs, summing to 41 s.", "Together these used 3.6 vCPU-hours."]}}